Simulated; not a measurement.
{"formula": "C18H10Br2N2O4", "space_group": "P2_1/c", "property": "electric field gradients and quadrupole couplings", "method": {"name": "r²SCAN+rVV10", "program": "dft", "known_error": "In our tests on 74 crystals, 83 quadrupole couplings of various elements lay typically 10% from the measured ones, and within 25% four times in five, though small ones can be far off."}, "notes": ["The gradients are for atoms at rest. Vzz is the tensor's principal value of largest size. A coupling is the size of eQVzz/h, for the isotope's tabulated quadrupole moment Q (Stone, IAEA, INDC(NDS)-0833, 2021). A site's number counts its element's sites in the structure's order.", "Our tests had no ²H, and no ¹⁴N in a molecule. Where water or a CH₃, NH₃ or NH₄ group turns, a measured coupling is an average, and can be far smaller."], "caution": "Some of these results are doubtful; see the notes after them.", "structure": {"cell": {"a": 12.081, "b": 4.88, "c": 14.307, "beta": 107.22}, "sites": [["C", "4e", 0.0004, 0.0661, 0.1638], ["C", "4e", 0.0414, 0.1997, 0.4537], ["C", "4e", 0.0794, 0.0857, 0.904], ["C", "4e", 0.0808, 0.6443, 0.0689], ["C", "4e", 0.121, 0.4884, 0.6864], ["C", "4e", 0.1608, 0.6948, 0.6404], ["C", "4e", 0.3821, 0.5922, 0.9577], ["C", "4e", 0.4152, 0.1178, 0.54], ["C", "4e", 0.4731, 0.7049, 0.9239], ["H", "4e", 0.0291, 0.731, 0.299], ["H", "4e", 0.1711, 0.041, 0.9216], ["H", "4e", 0.1818, 0.136, 0.2409], ["H", "4e", 0.2525, 0.7367, 0.6562], ["H", "4e", 0.2509, 0.1233, 0.5432], ["O", "4e", 0.2793, 0.6504, 0.9244], ["O", "4e", 0.3329, 0.2097, 0.573], ["N", "4e", 0.1186, 0.0551, 0.5221], ["Br", "4e", 0.4342, 0.5284, 0.3239]], "relaxed_in": "r²SCAN+rVV10", "starting_structure": "a measured one from the Crystallography Open Database"}, "values": {"sites": {"C1": {"Vzz_1e21_V_per_m2": 3.41, "asymmetry": 0.19}, "C2": {"Vzz_1e21_V_per_m2": 2.59, "asymmetry": 0.81}, "C3": {"Vzz_1e21_V_per_m2": 3.04, "asymmetry": 0.36}, "C4": {"Vzz_1e21_V_per_m2": 2.61, "asymmetry": 0.79}, "C5": {"Vzz_1e21_V_per_m2": 3.42, "asymmetry": 0.17}, "C6": {"Vzz_1e21_V_per_m2": 2.85, "asymmetry": 0.39}, "C7": {"Vzz_1e21_V_per_m2": 3.75, "asymmetry": 0.22}, "C8": {"Vzz_1e21_V_per_m2": -3.07, "asymmetry": 0.64}, "C9": {"Vzz_1e21_V_per_m2": 3.44, "asymmetry": 0.18}, "H1": {"Vzz_1e21_V_per_m2": 2.87, "asymmetry": 0.04, "isotope": "2H", "quadrupole_coupling_size_MHz": 0.198, "highest_NQR_line_MHz": 0.151}, "H2": {"Vzz_1e21_V_per_m2": 2.79, "asymmetry": 0.06, "isotope": "2H", "quadrupole_coupling_size_MHz": 0.193, "highest_NQR_line_MHz": 0.148}, "H3": {"Vzz_1e21_V_per_m2": 2.84, "asymmetry": 0.06, "isotope": "2H", "quadrupole_coupling_size_MHz": 0.196, "highest_NQR_line_MHz": 0.15}, "H4": {"Vzz_1e21_V_per_m2": 2.84, "asymmetry": 0.07, "isotope": "2H", "quadrupole_coupling_size_MHz": 0.196, "highest_NQR_line_MHz": 0.151}, "H5": {"Vzz_1e21_V_per_m2": 1.57, "asymmetry": 0.05, "isotope": "2H", "quadrupole_coupling_size_MHz": 0.108, "highest_NQR_line_MHz": 0.083}, "O1": {"Vzz_1e21_V_per_m2": -17.6, "asymmetry": 0.21, "isotope": "17O", "quadrupole_coupling_size_MHz": 10.9, "highest_NQR_line_MHz": 3.24}, "O2": {"Vzz_1e21_V_per_m2": 13.0, "asymmetry": 0.08, "isotope": "17O", "quadrupole_coupling_size_MHz": 8.06, "highest_NQR_line_MHz": 2.41}, "N": {"Vzz_1e21_V_per_m2": -8.01, "asymmetry": 0.27, "isotope": "14N", "quadrupole_coupling_size_MHz": 3.96, "highest_NQR_line_MHz": 3.24}, "Br": {"Vzz_1e21_V_per_m2": 78.0, "asymmetry": 0.12, "Vzz_axis": "towards a neighbouring C", "isotope": "79Br", "quadrupole_coupling_size_MHz": 582, "highest_NQR_line_MHz": 292}}}, "ground_state": {"method": "r²SCAN+rVV10", "program": "dft", "energy_above_hull_meV_per_atom": 322, "magnetic_order": "none"}, "notes_on_the_results": {"notes": ["Among the atoms of Br, Vzz lies along 2 different directions.", "By Löwdin's projections, Br's p orbital along the axis of Vzz holds 1.18 electrons, and the two across it 1.94 each on average. These counts move charge from anions to cations, so they compare only between sites with like neighbours, and to about 0.03 electron. In our tests such counts followed large changes of a gradient, but not always those of about 10%.", "Where the asymmetry is near 1, Vzz's sign and axis say little.", "The remaining notes are on the crystal's structure and ground state.", "Its volume ends 6% smaller than in the measured structure from which it began. The calculation leaves out thermal and zero-point expansion.", "In our tests on crystals of molecules, so narrow a gap in r²SCAN+rVV10 was typically 25 to 40% narrower than HSE06's, which may itself be too narrow."]}, "run_times": {"this_property": ["r²SCAN+rVV10 single point with electric field gradients (72 atoms, 48 k-points): 42 s on 16 vCPUs (Intel Xeon).", "r²SCAN+rVV10 single point (72 atoms, 48 k-points): 54 s on 16 vCPUs (Intel Xeon).", "Together these used 26 vCPU-minutes."]}}